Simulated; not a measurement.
{"formula": "Hf2PtAl3", "space_group": "R-3m", "property": "plasma frequency and Fermi velocity", "method": {"name": "r²SCAN", "program": "The DFT code and BoltzTraP2 26.3.1", "known_error": "In our tests on 28 metals, its plasma frequencies missed the measured ones by 13% in the median and were mostly too high, most of all in the magnets Fe and FeSn, at 1.7 and 2.6 times the measured."}, "notes": ["BoltzTraP2 interpolated the bands from 2128 irreducible k-points. The sums over the Fermi surface are at 300 K, without spin–orbit coupling. The plasma frequency is Drude's, unscreened. All electrons are taken to have one mean free path λ, which isn't calculated. Correlations that make electrons heavier are left out.", "These are the figures of the magnetic order that is given, and can change much with that order."], "caution": "The crystal's structure or ground state is in some doubt; see the notes after the results.", "values": {"plasma_frequency_eV": 2.48, "rms_fermi_velocity_1e5_m_per_s": 3.45, "resistivity_times_mean_free_path_1e-16_ohm_m2": 29.8, "lowest_plasma_frequency_eV": 2.04, "highest_plasma_frequency_eV": 2.67, "resistivity_times_mean_free_path_along_best_axis_1e-16_ohm_m2": 26.4, "resistivity_times_mean_free_path_along_worst_axis_1e-16_ohm_m2": 40.2}, "structure": {"cell": {"a": 5.267, "c": 12.598}, "sites": [["Hf", "6c", 0, 0, 0.3742], ["Pt", "3a", 0, 0, 0], ["Al", "9d", 0.5, 0, 0.5]], "relaxed_in": "r²SCAN", "starting_structure": "a calculated one, made by putting other elements into a structure from the Materials Project or the Crystallography Open Database and relaxing it with the learned potential PET-OMat"}, "ground_state": {"method": "r²SCAN", "program": "dft", "energy_above_hull_meV_per_atom": 9, "magnetic_order": "antiferromagnetic", "kind_of_order_is_decided_in_this_method": false}, "notes_on_the_results": {"notes": ["The plasma frequency is 2.67 eV in the ab plane and 2.04 along c, with a root mean square of 2.48. On their own k-mesh, these sums have 0.33 states per eV and atom at the Fermi level.", "The resistivity times λ is 26.4 × 10⁻¹⁶ Ω m² in the ab plane and 40.2 along c, with a harmonic mean of 29.8.", "The remaining notes are on the crystal's structure and ground state.", "The crystal lies 9 meV per atom above another structure of this formula, one from our own calculations in space group Ama2.", "The magnetic order is undecided, since the lowest states are too close to rank with confidence. Only some starts reach its moments, and DFT often gives such a metal moments that the real one lacks, so this one's may not be real.", "Spin–orbit coupling takes the ground state's density of states at the Fermi level from 0.35 to 0.46 per eV per atom.", "Spin–orbit coupling takes the ground state's largest spin moment from 0.22 to 0.07 μB."]}, "run_times": {"this_property": ["r²SCAN single point with band energies, 11 runs (12 atoms, 512 k-points, spin-polarised): from 19 s (bands at 48 k-points) to 83 s (bands at 710 k-points) on 16 vCPUs (AMD EPYC), summing to 8.9 min.", "BoltzTraP2, band interpolation and Boltzmann transport, 5 runs (12 atoms, 12 bands): from 3 s (48 irreducible k-points) to 36 s (2,128 irreducible k-points) on 4 vCPUs (AMD EPYC), summing to 57 s.", "Together these used 2.4 vCPU-hours."]}}